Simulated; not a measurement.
{"formula": "Sm2Te4O11", "space_group": "C2/c", "property": "elastic stiffness", "method": {"name": "r²SCAN, from the stresses under strains of about 1% with the atoms relaxed, at 0 K", "program": "our DFT code", "known_error": "In our tests of r²SCAN on semiconductors and insulators without moments, the bulk modulus was typically 6% from the measured one (167 crystals), and the shear modulus 4%, mostly too high (57)."}, "notes": ["The constants are the independent ones, in Voigt's notation, with x along a and y in the plane of a and b.", "The first three moduli are a polycrystal's, as Hill's means of Reuss's and Voigt's bounds, and they give the sound speeds and the Debye temperature. The hydrostatic bulk modulus is a single crystal's, in the limit of zero pressure. The minimum conductivity is Cahill's estimate of what vibrations alone would carry in the same solid fully disordered, at high temperature, and isn't the crystal's.", "An elastically stable crystal can still have unstable vibrations.", "With 4f held in the core, any softening from those electrons' order or their response to a strain is left out. In our tests on 19 such crystals of trivalent lanthanides, eight of them elements, the bulk modulus was typically 4% from the measured one.", "The values leave out spin–orbit coupling.", "The remaining notes are on the crystal's structure and ground state.", "Sm is calculated as trivalent, with its 4f electrons held in the core, so their moment and levels are left out. Its PAW file is pslibrary's, regenerated with an added f projector that was set by agreement with VASP.", "Sm's empty 4f level may really lie below the conduction band, and narrow the gap.", "The gap in r²SCAN is usually too narrow, unless a real 4f level lies inside it.", "The ground state's values with spin–orbit coupling are our DFT code's without it, plus the changes that VASP finds in r²SCAN, since our DFT code can't add it with our PAW files that hold 4f electrons in the core."], "structure": {"cell": {"a": 12.563, "b": 5.202, "c": 16.299, "beta": 105.55}, "sites": [["Sm", "8f", 0.118, 0.2465, 0.037], ["Te", "8f", 0.1198, 0.2233, 0.6997], ["Te", "8f", 0.1304, 0.2197, 0.3736], ["O", "4e", 0, 0.6519, 0.25], ["O", "8f", 0.0245, 0.0887, 0.5982], ["O", "8f", 0.0718, 0.3831, 0.4542], ["O", "8f", 0.1462, 0.4471, 0.1694], ["O", "8f", 0.2078, 0.0418, 0.9445], ["O", "8f", 0.2525, 0.4337, 0.3733]], "relaxed_in": "r²SCAN", "starting_structure": "a measured one from the Crystallography Open Database"}, "values": {"bulk_modulus_GPa": 58.1, "shear_modulus_GPa": 38.7, "young_modulus_GPa": 95.0, "poisson_ratio": 0.23, "elastically_stable": true, "elastic_constants_GPa": {"C11": 157, "C12": 34.5, "C13": 38.6, "C22": 110, "C23": 41.7, "C33": 75.5, "C44": 39.0, "C55": 45.6, "C66": 48.3, "C15": -17.8, "C25": -10.5, "C35": -20.8, "C46": -11.1}, "density_g_per_cm3": 6.39, "hydrostatic_bulk_modulus_GPa": 52.5, "bulk_modulus_bounds_GPa": [52.5, 63.6], "shear_modulus_bounds_GPa": [35.7, 41.8], "universal_anisotropy_index": 1.1, "bulk_over_shear_modulus": 1.5, "young_moduli_along_x_y_z_GPa": [134, 85.5, 50.5], "linear_compressibilities_along_x_y_z_per_TPa": [3.51, 4.54, 11.0], "longitudinal_sound_speed_km_per_s": 4.14, "transverse_sound_speed_km_per_s": 2.46, "mean_sound_speed_km_per_s": 2.73, "debye_temperature_K": 328, "minimum_lattice_thermal_conductivity_W_per_m_K": 0.83}, "ground_state": {"method": "r²SCAN", "program": "our DFT code", "energy_above_hull_meV_per_atom": 0, "magnetic_order_without_4f_moments": "none"}, "run_times": {"this_property": ["Our DFT code, r²SCAN relaxation in a fixed cell for the elastic constants, 9 runs (34 atoms, 48 k-points): from 32 s to 2.3 min (both of those: 7 steps) on 16 vCPUs, summing to 13 min."]}}